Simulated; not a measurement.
{"material": "amorphous Sb₃₅Ge₁₀Se₅₅", "family": "infrared chalcogenide glasses", "design": {"base": "Se", "second": "Ge", "second_percent": 10, "third": "Sb", "third_percent": 35, "fourth": null, "fourth_percent": 0}, "nominal_atomic_percent": {"Ge": 10.0, "Sb": 35.0, "Se": 55.0}, "method": "One cell of this glass, which learned potentials quenched from the melt and DFT then relaxed. One cell's values scatter about the glass's. The melts were cooled under a load, which was chosen to bring six trial glasses near their measured densities. So fast a quench leaves more disorder than a real glass has, and the composition may really crystallise or unmix. VASP then calculated the cells in r²SCAN+rVV10 at one k-point, without spin. A cell counts as relaxed if no force is over 0.15 eV/Å. A learned potential proposes how the ions follow a strain or a field, and directions in which it slides are pinned. That can leave one cell's modulus a fifth too high. The moduli are Voigt's averages, an upper bound. Neighbours are counted within 0.4 Å of the sum of their covalent radii but not across four-membered rings, and their means are over the atoms. The mean bond length averages each kind of bond's median. The formation energy is from the elements' crystals and molecules, whose runs had their own cutoff and k-meshes, with no correction. The electrons' responses are plain r²SCAN's. The spectrum is of independent electrons on a finer mesh, with the empty bands raised by HSE06's shift. Tauc's line is fitted where α is 100,000 to 400,000 per cm. The index is at 1550 nm, from that spectrum alone. The index leaves out the defects' absorption, below the Tauc gap or under 0.25 eV in r²SCAN. A nearly gapless cell's index can be a fifth from the others'.", "check_against_measurements": {"summary": "Against measurements on chalcogenide films and glasses, this method's mean error, and its root-mean-square error in a change, were: density 3% low and 4% (32 cases, and 1 with no value); Young's modulus 14% low and 20% (32 cases); index 7% high and 11% (18 cases); dielectric constant κ 4% high and 24% (8 cases, and 2 with no value); Tauc gap 22% low and 29% (27 cases). Over amorphous materials of all sorts, they were 1% high and 2% for 50 bond lengths, and 1% high and 13% for 53 coordination numbers. Between like materials the Tauc gap did no better than predicting no change. There were too few cases to judge dielectric constant κ. No formation energy or thermal conductivity was compared.", "properties": {"density": {"bar": "met", "least_change_taken_as_resolved": "10%"}, "Young's modulus": {"bar": "missed, with an error in a change of 20%, against a bar of 13% and 44% for predicting no change", "least_change_taken_as_resolved": "22%"}, "refractive index": {"bar": "missed, with an error in a change of 11%, against a bar of 3.5% and 22% for predicting no change", "least_change_taken_as_resolved": "13%"}, "mean bond length": {"bar": "missed, with an error in a change of 2.7% among films, against a bar of 2% and 22% for predicting no change", "least_change_taken_as_resolved": "4%"}, "mean coordination number": {"bar": "missed, with an error in a change of 13% (15% among films), against a bar of 10% and 69% for predicting no change", "least_change_taken_as_resolved": "17%"}}, "failed": {"Tauc gap, between like materials": "an error in a change of 29%, against a bar of 9% and 24% for predicting no change"}}, "atoms_in_the_cell": {"Ge": 10, "Sb": 34, "Se": 54}, "density_g_per_cm3": 5.169, "youngs_modulus_gpa": 22.36, "mean_coordination": 2.571, "mean_bond_length_angstrom": 2.609, "formation_energy_ev_per_atom": -0.157, "static_dielectric_constant": 25.776, "refractive_index": 3.463, "tauc_gap_ev": 1.134, "bulk_modulus_gpa": 15.904, "shear_modulus_gpa": 8.833, "electronic_dielectric_constant": 11.717, "hse06_gap_between_levels_at_gamma_ev": 0.731, "failures": [], "structure_from_the_learned_potential": {"cubic_cell_side_angstrom": 14.326, "positions_angstrom": {"Ge": [[2.078, 5.047, 12.867], [10.561, 1.884, 10.222], [1.947, 6.366, 2.515], [5.607, 14.054, 8.573], [4.762, 6.678, 10.324], [13.713, 1.662, 6.292], [5.182, 10.473, 9.267], [7.681, 4.614, 10.488], [10.061, 5.65, 3.772], [13.7, 5.072, 13.689]], "Sb": [[1.438, 4.012, 3.77], [3.334, 11.364, 13.352], [3.028, 7.048, 6.188], [1.79, 8.912, 9.665], [14.182, 11.18, 4.807], [5.953, 3.163, 11.996], [11.116, 13.303, 13.217], [12.734, 6.859, 5.386], [9.97, 12.019, 4.344], [10.713, 13.007, 6.981], [13.577, 10.597, 13.511], [3.567, 14.324, 1.857], [13.576, 0.991, 1.197], [12.614, 10.274, 9.113], [8.05, 8.462, 10.241], [12.119, 8.872, 11.639], [2.425, 2.375, 7.864], [8.746, 8.714, 5.714], [1.333, 8.452, 13.328], [6.331, 1.752, 5.29], [6.097, 5.447, 4.101], [2.649, 13.015, 6.628], [13.511, 14.117, 9.519], [8.307, 12.794, 10.831], [12.363, 9.802, 1.708], [6.026, 12.06, 14.265], [10.111, 1.413, 6.182], [10.933, 6.21, 11.08], [13.46, 0.806, 12.51], [2.119, 1.596, 12.274], [4.561, 8.945, 2.48], [7.149, 1.443, 1.216], [10.643, 3.409, 0.399], [8.829, 8.693, 0.148]], "Se": [[9.58, 3.97, 9.228], [4.123, 6.507, 1.548], [12.089, 6.476, 2.904], [8.838, 0.197, 12.793], [0.208, 7.059, 0.951], [7.661, 10.879, 4.799], [1.873, 8.224, 4.02], [10.167, 7.805, 8.921], [2.578, 10.057, 1.185], [13.383, 13.154, 6.555], [12.057, 1.847, 4.565], [13.074, 12.14, 2.681], [0.133, 4.845, 5.838], [1.941, 13.286, 0.067], [10.895, 12.622, 10.513], [12.504, 2.17, 8.54], [5.415, 2.455, 2.913], [8.356, 7.317, 3.413], [10.536, 5.614, 6.095], [1.753, 0.337, 9.359], [8.548, 6.174, 12.127], [5.293, 12.427, 2.41], [4.958, 8.961, 11.166], [2.658, 1.087, 5.584], [7.928, 0.201, 8.874], [7.374, 3.649, 14.141], [0.291, 11.514, 10.206], [5.132, 0.556, 14.087], [9.925, 10.754, 1.271], [12.153, 2.963, 12.046], [1.62, 3.68, 10.894], [6.441, 5.888, 8.843], [7.417, 4.082, 5.899], [5.291, 12.886, 6.535], [6.202, 9.272, 0.299], [7.419, 10.466, 8.501], [8.416, 0.46, 4.359], [2.721, 6.356, 9.248], [14.29, 8.562, 7.889], [2.268, 12.034, 4.236], [9.154, 9.978, 12.215], [5.517, 7.576, 5.588], [4.728, 12.607, 10.32], [9.337, 3.68, 2.756], [4.895, 2.011, 8.721], [4.867, 5.533, 12.439], [13.121, 3.555, 1.453], [3.453, 9.92, 7.732], [2.376, 3.114, 0.093], [14.182, 7.208, 11.413], [11.034, 0.567, 1.243], [11.413, 6.012, 13.988], [3.611, 4.576, 5.224], [11.104, 9.683, 5.157]]}}, "structure_relaxed_by_dft": {"cubic_cell_side_angstrom": 14.315, "positions_angstrom": {"Ge": [[2.038, 4.951, 12.775], [10.591, 1.91, 10.179], [2.169, 6.359, 2.49], [5.399, 14.072, 8.575], [4.582, 6.651, 10.338], [13.563, 1.526, 6.501], [5.018, 10.442, 9.228], [7.635, 4.628, 10.438], [10.121, 5.673, 3.672], [13.632, 4.892, 13.548]], "Sb": [[1.622, 3.985, 3.68], [3.208, 11.385, 13.421], [3.136, 6.822, 6.192], [1.599, 8.918, 9.687], [0.25, 10.8, 4.493], [5.956, 3.201, 11.986], [10.856, 13.059, 13.522], [12.863, 6.914, 5.235], [10.147, 12.018, 4.229], [10.463, 13.061, 6.95], [14.231, 10.779, 13.801], [3.836, 14.177, 2.093], [13.639, 0.931, 1.242], [12.246, 10.129, 9.302], [7.865, 8.417, 10.125], [11.973, 8.837, 11.947], [2.035, 2.214, 7.676], [8.812, 8.749, 5.628], [1.44, 8.355, 13.369], [6.263, 1.914, 5.283], [6.226, 5.512, 4.061], [2.586, 12.844, 6.411], [13.369, 13.971, 9.526], [8.177, 12.873, 10.847], [13.196, 10.039, 2.056], [6.041, 12.146, 14.051], [10.032, 1.517, 6.188], [10.961, 6.368, 10.818], [13.547, 0.68, 12.64], [2.078, 1.441, 12.252], [4.987, 9.052, 2.365], [7.305, 1.537, 1.193], [10.683, 3.382, 0.319], [8.921, 9.151, 0.151]], "Se": [[9.407, 3.854, 9.113], [4.343, 6.515, 1.56], [12.092, 6.591, 2.771], [8.853, 0.309, 12.795], [0.36, 6.966, 0.995], [7.737, 10.87, 4.729], [2.006, 8.05, 4.149], [9.97, 7.834, 8.746], [2.765, 9.945, 1.236], [13.089, 13.279, 6.931], [12.079, 1.768, 4.62], [12.975, 12.428, 3.214], [0.292, 4.897, 5.696], [2.072, 13.369, 0.338], [10.712, 12.577, 10.497], [12.468, 2.44, 8.55], [5.484, 2.541, 2.827], [8.37, 7.289, 3.303], [10.671, 5.676, 5.988], [1.617, 0.174, 9.228], [8.602, 6.244, 11.981], [5.681, 12.279, 2.315], [4.81, 8.956, 11.145], [2.478, 0.935, 5.404], [7.68, 0.35, 8.955], [7.41, 3.736, 14.081], [14.264, 11.54, 10.317], [5.237, 0.537, 14.188], [9.384, 11.54, 0.985], [12.307, 2.893, 12.082], [1.611, 3.532, 10.82], [6.234, 5.829, 8.836], [7.529, 4.123, 5.896], [5.222, 12.876, 6.533], [6.255, 9.237, 0.054], [7.239, 10.481, 8.44], [8.295, 0.456, 4.503], [2.438, 6.375, 9.444], [14.017, 8.469, 8.033], [2.65, 11.796, 4.013], [8.978, 10.004, 12.01], [5.603, 7.53, 5.637], [4.546, 12.567, 10.298], [9.408, 3.666, 2.701], [4.564, 1.969, 8.667], [4.811, 5.523, 12.452], [13.144, 3.506, 1.42], [3.301, 9.812, 7.712], [2.387, 3.044, 0.033], [14.063, 7.265, 11.593], [11.094, 0.406, 1.376], [11.394, 5.888, 13.898], [3.746, 4.402, 5.189], [11.189, 9.754, 5.191]]}}, "run_times": ["melt and quench on a learned NEP in LAMMPS, and an anneal on PET-MAD-S 1.6, 6 runs (98 to 102 atoms): 1,357 to 1,708 s each on 4 vCPUs (AMD EPYC).", "r²SCAN+rVV10 relaxation in VASP, 6 runs (98 to 102 atoms): 1,109 to 2,164 s each on 16 vCPUs (AMD EPYC, Intel Xeon).", "r²SCAN response to a field in VASP, 4 runs (98 to 102 atoms): 2,508 to 3,272 s each on 16 vCPUs (AMD EPYC).", "r²SCAN+rVV10 force constants in VASP, 4 runs (98 to 102 atoms): 430 to 660 s each on 16 vCPUs (AMD EPYC, Intel Xeon).", "r²SCAN+rVV10 elastic constants in VASP, 6 runs (98 to 102 atoms): 871 to 1,330 s each on 16 vCPUs (AMD EPYC, Intel Xeon).", "HSE06 levels in VASP, 4 runs (98 to 102 atoms): 202 to 270 s each on 16 vCPUs (AMD EPYC).", "r²SCAN optical spectrum in VASP, 4 runs (98 to 102 atoms): 372 to 580 s each on 16 vCPUs (AMD EPYC, Intel Xeon)."]}